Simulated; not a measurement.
{"formula": "Mo", "space_group": "Im-3m", "property": "dilute substitutional solute", "of": {"solute": "Ge"}, "method": {"name": "r²SCAN supercell, relaxed in a fixed cell and corrected for its strain", "program": "dft", "known_error": "In pure non-magnetic metals, plain r²SCAN missed 22 measured heats of solution by 0.13 eV on average and up to 0.5, 32 changes of volume by 0.6 Å³ and up to 3.8, with transition metals' the worst, and 18 bindings with a vacancy by 0.07 eV and up to 0.2, and all three heats at saturation were 0.3 to 0.7 eV too high."}, "notes": ["One atom of Ge took the place of one of Mo in a supercell of 54 atoms that repeats every 9.5 Å, and the atoms were relaxed in the fixed cell.", "No site between the atoms was calculated. Each relaxation kept its starting symmetry, so a lower form with less would have been missed. Zero-point motion and the entropy of vibrations are left out."], "structure": {"cell": {"a": 3.151}, "sites": [["Mo", "2a", 0, 0, 0]], "relaxed_in": "r²SCAN", "starting_structure": "a measured one from the Crystallography Open Database"}, "values": {"replaces": "Mo", "heat_of_solution_from_its_element_eV": -0.02, "heat_of_solution_at_saturation_eV": 0.6, "change_of_volume_Å3_per_solute_atom": -1.7, "strongest_binding_with_a_neighbouring_vacancy_eV": 0.31}, "ground_state": {"method": "r²SCAN", "program": "dft", "energy_above_hull_meV_per_atom": 0, "magnetic_order": "none"}, "notes_on_the_results": {"notes": ["Its heat of solution is −0.02 eV, counted from Ge (space group Fd-3m). At saturation the heat is 0.60 eV, with a chemical potential, counted from the element at 0 K, of −0.62 eV for Ge, in equilibrium with solid Mo₃Ge from the Materials Project. The higher that is, the less dissolves.", "Relaxing moves the nearest atoms: 14 Mo by 0.01 Å outwards on average. By the cell's stress and the host's bulk modulus, each atom of Ge would shrink the crystal by 1.7 Å³, or 11% of a mean atom's volume. No moment was put on the solute.", "Its binding energy with a vacancy of Mo at 2.73 Å is 0.31 eV, so they attract. There the Ge moves 0.19 Å towards the empty site. With other neighbours it is −0.05 eV for Mo at 3.15 Å. Each is counted from the solute and the vacancy in cells of their own, with every cell corrected for its strain."]}, "run_times": {"this_property": ["Choice of a supercell: 3 s on 16 vCPUs (Intel Xeon).", "r²SCAN single point, 3 runs (1 atom, 24×24×24 k-mesh): 4 to 5 s each on 4 vCPUs (AMD EPYC), summing to 14 s.", "r²SCAN single point, 8 runs: from 22 s (53 atoms, 3×3×3 k-mesh, spin-polarised) to 2.2 min (53 atoms, 256 k-points) on 16 vCPUs (AMD EPYC), summing to 8.6 min.", "r²SCAN relaxation in a fixed cell, 8 runs (3×3×3 k-mesh): from 13 s to 53 s (both of those: 53 atoms, 5 steps) on 16 vCPUs (AMD EPYC), summing to 3.6 min.", "Together these used 3.3 vCPU-hours.", "Its runs, timed or not, include those on the perfect crystal, but not any shared ones behind its elements' energies and its competing phases."]}}